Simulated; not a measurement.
{"material": "amorphous SiO₂/largely crystalline HfO₂ with an oxide layer of Po, at 10.9×10¹⁴ cations/cm²", "family": "thinner and thicker dipole layers between amorphous silica and largely crystalline hafnia", "design": {"dopant": "Po", "codopant": null, "share": 50, "cations": 12}, "added_cations_1e14_per_cm2": {"Po": 10.88}, "method": "Learned potentials made this structure. NEP89 quenched the two films, and PET-MAD relaxed them, and then, with every mass set to 25 u, melted the middle of the stack at 5000 K, held it at 3200 K for 4.5 ps, cooled it to 1400 K in 9 ps and then to 100 K, and relaxed it. r²SCAN at 500 eV (PAW, Γ point, dipole correction) then relaxed it for up to 12 steps, towards 0.12 eV/Å. Atoms tagged 0 stayed where the potentials put them, and those tagged 2 moved as one body. The undoped stacks' and crystalline oxides' values were calculated beforehand in the DFT code, with the same PAW files. A threshold shift is the vacuum step of a blank, which is the same stack with a layer of HfO₂, less this stack's. The blank's layer has as many cations as this one. What HSE06 adds to the blank is taken from a blank with eight. No cell was tested for whether bonds still join the silica to the hafnia.", "check_against_measurements": "At this dose the method failed its check. With La, Al and Y, mean shifts from the blank were 0.37 V off, where predicting no shift gives 0.29, though the three came out in the measured order. From the stack with no layer, which wasn't the check's zero, they were 0.20 V off. The measured values were interpolated or scaled from other doses, and the other elements and quantities are unchecked at this one. No measured shift was compared for Po.", "limits": "There is no silicon channel, gate metal or fixed charge, and the layer was put at the interface by hand. The potentials have no explicit long-range electrostatics. PET-MAD's energies favour large dipoles more than r²SCAN's do, so it probably exaggerates differences between layers. The slab's free faces can set its gap. The melt's height is fixed by an assumed volume for each oxide, which the added thickness mostly repeats.", "note": "This is one small glass. Its step scatters from glass to glass by 0.6 to 1.2 V, depending on the layer, so only the mean of many is a prediction. A state's shares are as the DFT code divides it among the atoms, and another division would give other shares.", "zero_of_the_shifts": "The blank only adds HfO₂ to HfO₂, which should shift nothing, yet its vacuum step lies 0.41 ± 0.05 V from that of the stack with no layer, for an unknown cause. So the zero of these shifts is unsure by about that much, and those from the blank were mostly more negative than the measured ones.", "threshold_shift_of_all_cells_V": {"mean": -0.994, "standard_error": 0.062, "cells": 125, "mean_from_the_stack_with_no_layer": -0.578}, "r2SCAN": {"vacuum_step_hafnia_less_silica_eV": -0.725, "slab_gap_eV": 2.574, "highest_filled_state_shares": {"Si": 0.0, "O": 0.96, "Hf": 0.04, "Po": 0.0}, "lowest_empty_state_shares": {"Si": 0.01, "O": 0.52, "Hf": 0.06, "Po": 0.42}, "threshold_shift_V": -1.118, "largest_force_left_eV_per_angstrom": 0.101, "dopants": {"Po": {"effective_coordination_number": 4.44, "oxygen_bond_angstrom": 2.148, "share_of_its_oxygens_on_Si": 0.35, "share_of_its_oxygens_on_Hf": 0.59}}, "Si_O_Si_bridges": 40, "oxygens_on_one_Si": 16, "O_O_bonds": 0}, "structure_from_the_learned_potentials": {"cell_angstrom": [10.5, 10.5, 31.0], "elements": "Si O O O O Si O Si O O O O O O O O Si O O O O Si Si O Si Si Si Si O O O O O O O O O Si O O O Si Si O O O Si O Si Si Si Si O O Si O O O O O O O Si Si O O Si Si O Si O O Hf O O O Hf O O Hf O Hf Hf Hf O O O Hf Hf Hf O O O O O O O O O O O Hf O Hf Hf O O O Hf Hf O Hf O Hf O O O O O Hf Hf O O O O O Hf O O O O Hf Hf O Hf O O O O O O O Hf Hf Po O Po O O O Po O O O Po Po O Po O O O O O O O Po Po O O O O Po O Po O Po O O O Po", "tags": "111110011001101000000000011101110111111111001001100110110110101100000001212111111121211212121212122122221121111111212222212221112212211122221222111111111111111111111111111111111111", "positions_angstrom": [[2.704, 0.288, 10.977], [6.052, 5.51, 11.766], [4.446, 8.936, 18.288], [9.089, 6.334, 10.629], [4.38, 3.938, 10.55], [8.188, 0.898, 6.698], [1.486, 5.811, 5.049], [8.962, 8.753, 13.859], [1.453, 5.509, 14.591], [5.612, 6.841, 7.045], [10.018, 4.666, 8.308], [8.242, 1.277, 10.673], [10.495, 4.067, 16.408], [2.063, 1.444, 7.669], [8.923, 9.004, 10.068], [3.98, 1.221, 5.72], [5.26, 0.381, 6.291], [0.76, 6.857, 7.364], [5.217, 0.581, 7.891], [10.128, 4.132, 5.802], [8.543, 2.496, 7.024], [6.962, 6.324, 7.844], [1.515, 7.2, 5.958], [6.756, 0.891, 5.886], [4.861, 9.972, 8.999], [9.478, 5.047, 11.538], [9.649, 2.038, 10.766], [10.075, 1.31, 13.733], [9.312, 0.175, 5.723], [8.464, 5.164, 12.83], [0.394, 5.168, 12.268], [4.209, 6.616, 10.227], [3.102, 7.544, 6.171], [8.476, 8.179, 12.45], [4.646, 2.267, 12.616], [4.185, 0.175, 10.246], [1.938, 1.651, 17.497], [1.808, 5.333, 12.967], [1.708, 10.327, 9.757], [10.45, 1.639, 9.379], [6.321, 5.475, 9.131], [5.145, 4.84, 15.358], [1.259, 4.335, 5.762], [4.125, 8.691, 8.306], [1.506, 5.835, 9.649], [7.865, 5.227, 6.978], [2.407, 1.551, 6.038], [8.951, 2.387, 14.251], [6.926, 4.673, 12.799], [0.943, 5.465, 8.185], [9.067, 4.085, 7.057], [7.761, 9.162, 8.987], [7.142, 3.189, 16.692], [0.387, 9.993, 7.588], [9.38, 7.87, 11.117], [7.08, 3.11, 12.378], [1.448, 0.438, 5.342], [10.415, 1.631, 12.166], [8.797, 5.638, 17.222], [7.754, 7.709, 8.276], [9.413, 3.648, 10.762], [8.077, 10.421, 8.043], [5.204, 5.393, 10.364], [3.57, 3.069, 11.722], [0.643, 8.482, 5.405], [5.111, 9.277, 5.966], [0.287, 9.986, 5.964], [4.492, 8.036, 6.85], [2.027, 2.975, 5.305], [0.948, 0.635, 8.589], [1.867, 4.512, 7.265], [2.554, 6.684, 12.461], [8.589, 9.711, 24.413], [3.85, 2.996, 19.958], [4.708, 9.704, 25.899], [2.688, 7.418, 19.706], [10.132, 0.79, 21.754], [7.987, 7.918, 20.383], [7.919, 5.449, 19.529], [9.634, 0.383, 18.669], [10.318, 7.215, 19.67], [2.366, 7.9, 21.675], [0.754, 0.949, 25.51], [8.639, 7.233, 18.518], [7.474, 0.962, 24.13], [3.494, 6.237, 22.245], [5.073, 8.003, 15.663], [6.005, 0.957, 25.523], [4.131, 4.449, 21.407], [3.346, 6.195, 24.419], [3.384, 9.629, 22.257], [1.899, 9.697, 25.937], [7.704, 0.53, 15.879], [4.708, 6.198, 25.901], [8.65, 6.192, 22.278], [1.9, 6.194, 25.938], [0.82, 6.686, 22.033], [7.153, 6.21, 25.951], [1.903, 2.696, 25.937], [1.004, 2.583, 21.729], [4.758, 4.454, 23.936], [0.756, 7.947, 25.514], [4.754, 0.952, 23.938], [0.755, 4.447, 25.513], [3.22, 10.408, 17.969], [6.71, 7.529, 17.859], [4.711, 2.706, 25.892], [6.166, 4.02, 21.462], [7.21, 2.246, 20.998], [9.714, 7.984, 21.698], [7.249, 2.826, 19.132], [3.975, 0.941, 21.563], [8.872, 9.732, 22.366], [1.882, 2.632, 19.465], [10.001, 0.961, 23.926], [3.564, 2.735, 22.371], [10.005, 7.956, 23.93], [4.758, 7.946, 23.941], [9.958, 9.71, 25.884], [6.005, 4.457, 25.525], [8.591, 6.21, 24.419], [4.051, 5.653, 14.52], [7.476, 7.958, 24.133], [7.154, 2.708, 25.945], [7.151, 9.708, 25.943], [0.752, 9.34, 21.533], [4.77, 6.95, 18.126], [0.185, 7.308, 16.786], [2.227, 0.947, 24.122], [9.96, 6.205, 25.892], [8.815, 2.56, 22.212], [8.589, 2.711, 24.414], [3.344, 9.698, 24.42], [0.516, 1.096, 19.904], [8.758, 3.706, 18.022], [6.447, 4.727, 14.359], [10.003, 4.459, 23.93], [2.232, 7.946, 24.129], [7.476, 4.464, 24.135], [2.228, 4.446, 24.124], [8.586, 0.752, 20.328], [9.962, 2.707, 25.886], [6.007, 7.954, 25.528], [3.344, 2.698, 24.415], [6.883, 6.18, 21.094], [6.29, 9.455, 9.63], [6.295, 1.413, 11.462], [10.322, 7.927, 14.324], [9.492, 1.914, 17.579], [8.665, 9.222, 17.712], [0.107, 4.412, 21.572], [2.994, 6.761, 17.036], [0.883, 9.766, 18.114], [10.338, 3.814, 19.419], [0.475, 9.416, 16.139], [5.335, 3.06, 17.777], [0.808, 1.387, 14.797], [7.011, 1.994, 14.712], [6.774, 0.472, 13.154], [7.887, 8.37, 15.05], [4.927, 5.797, 19.77], [1.985, 4.682, 20.458], [5.834, 0.907, 21.163], [2.68, 4.015, 12.69], [3.0, 0.647, 19.809], [9.932, 5.91, 15.357], [1.813, 3.084, 16.021], [2.348, 4.036, 17.882], [5.419, 5.422, 16.84], [2.513, 9.473, 16.097], [4.81, 1.086, 17.425], [1.477, 6.116, 18.696], [9.486, 10.284, 13.814], [3.252, 7.483, 15.075], [2.656, 9.618, 12.044], [2.324, 7.621, 10.635], [0.425, 8.016, 11.427], [2.565, 1.909, 11.141], [4.59, 3.316, 15.715], [6.741, 9.275, 16.536]]}, "structure_after_r2SCAN": {"cell_angstrom": [10.5, 10.5, 31.0], "elements": "Si O O O O Si O Si O O O O O O O O Si O O O O Si Si O Si Si Si Si O O O O O O O O O Si O O O Si Si O O O Si O Si Si Si Si O O Si O O O O O O O Si Si O O Si Si O Si O O Hf O O O Hf O O Hf O Hf Hf Hf O O O Hf Hf Hf O O O O O O O O O O O Hf O Hf Hf O O O Hf Hf O Hf O Hf O O O O O Hf Hf O O O O O Hf O O O O Hf Hf O Hf O O O O O O O Hf Hf Po O Po O O O Po O O O Po Po O Po O O O O O O O Po Po O O O O Po O Po O Po O O O Po", "tags": "111110011001101000000000011101110111111111001001100110110110101100000001212111111121211212121212122122221121111111212222212221112212211122221222111111111111111111111111111111111111", "positions_angstrom": [[2.714, 0.276, 10.968], [6.078, 5.484, 11.785], [4.745, 8.831, 18.171], [9.184, 6.32, 10.603], [4.447, 3.916, 10.509], [8.188, 0.898, 6.698], [1.486, 5.811, 5.049], [9.153, 8.667, 13.848], [1.663, 5.42, 14.576], [5.612, 6.841, 7.045], [10.018, 4.666, 8.308], [8.295, 1.283, 10.666], [10.74, 3.94, 16.298], [2.063, 1.444, 7.669], [8.925, 9.001, 10.065], [3.98, 1.221, 5.72], [5.26, 0.381, 6.291], [0.76, 6.857, 7.364], [5.217, 0.581, 7.891], [10.128, 4.132, 5.802], [8.543, 2.496, 7.024], [6.962, 6.324, 7.844], [1.515, 7.2, 5.958], [6.756, 0.891, 5.886], [4.861, 9.972, 8.999], [9.573, 5.05, 11.534], [9.711, 2.011, 10.768], [10.245, 1.231, 13.705], [9.312, 0.175, 5.723], [8.529, 5.164, 12.791], [0.455, 5.213, 12.33], [4.258, 6.607, 10.224], [3.102, 7.544, 6.171], [8.58, 8.153, 12.449], [4.708, 2.239, 12.569], [4.202, 0.159, 10.256], [2.252, 1.542, 17.407], [1.924, 5.316, 12.944], [1.721, 10.313, 9.746], [10.476, 1.654, 9.361], [6.366, 5.47, 9.14], [5.332, 4.741, 15.374], [1.259, 4.335, 5.762], [4.125, 8.691, 8.306], [1.532, 5.844, 9.642], [7.865, 5.227, 6.978], [2.407, 1.551, 6.038], [9.129, 2.311, 14.218], [7.001, 4.634, 12.769], [0.943, 5.465, 8.185], [9.067, 4.085, 7.057], [7.764, 9.16, 8.981], [7.491, 3.178, 16.579], [0.387, 9.993, 7.588], [9.44, 7.867, 11.083], [7.16, 3.09, 12.319], [1.448, 0.438, 5.342], [10.514, 1.518, 12.119], [9.131, 5.576, 17.154], [7.754, 7.709, 8.276], [9.549, 3.629, 10.807], [8.077, 10.421, 8.043], [5.25, 5.382, 10.363], [3.644, 3.037, 11.667], [0.643, 8.482, 5.405], [5.111, 9.277, 5.966], [0.287, 9.986, 5.964], [4.492, 8.036, 6.85], [2.027, 2.975, 5.305], [0.948, 0.635, 8.589], [1.867, 4.512, 7.265], [2.647, 6.672, 12.447], [9.045, 9.437, 24.278], [4.276, 2.953, 19.645], [5.164, 9.43, 25.764], [3.133, 7.118, 19.605], [10.57, 0.528, 21.631], [8.298, 7.683, 20.378], [8.284, 5.219, 19.457], [9.977, 0.223, 18.549], [10.644, 7.04, 19.549], [2.778, 7.623, 21.586], [1.21, 0.676, 25.375], [8.886, 7.113, 18.492], [7.93, 0.688, 23.994], [3.922, 5.977, 22.129], [5.414, 8.067, 15.386], [6.462, 0.683, 25.388], [4.516, 4.208, 21.278], [3.802, 5.921, 24.284], [3.842, 9.311, 22.122], [2.355, 9.423, 25.802], [7.735, 0.442, 15.872], [5.164, 5.925, 25.765], [9.126, 5.886, 22.142], [2.357, 5.921, 25.802], [1.223, 6.402, 21.859], [7.61, 5.937, 25.816], [2.36, 2.422, 25.801], [1.409, 2.366, 21.589], [5.214, 4.181, 23.8], [1.213, 7.674, 25.379], [5.211, 0.678, 23.803], [1.212, 4.174, 25.378], [3.514, 10.314, 17.907], [6.947, 7.39, 17.896], [5.168, 2.433, 25.757], [6.562, 3.758, 21.336], [7.623, 2.002, 20.875], [10.108, 7.731, 21.581], [7.586, 2.596, 19.009], [4.422, 0.622, 21.518], [9.305, 9.487, 22.228], [2.199, 2.498, 19.408], [10.457, 0.688, 23.791], [3.99, 2.46, 22.174], [10.462, 7.682, 23.795], [5.215, 7.673, 23.806], [10.415, 9.437, 25.749], [6.461, 4.183, 25.39], [9.048, 5.937, 24.283], [4.271, 5.58, 14.514], [7.933, 7.685, 23.998], [7.61, 2.435, 25.81], [7.607, 9.435, 25.807], [1.184, 9.084, 21.408], [5.023, 6.814, 18.196], [0.591, 7.162, 16.634], [2.684, 0.674, 23.987], [10.416, 5.932, 25.756], [9.244, 2.358, 22.079], [9.046, 2.438, 24.279], [3.8, 9.424, 24.285], [0.886, 0.904, 19.768], [9.102, 3.574, 17.885], [6.615, 4.646, 14.353], [10.459, 4.185, 23.794], [2.688, 7.672, 23.994], [7.932, 4.19, 23.999], [2.684, 4.173, 23.988], [8.973, 0.526, 20.235], [10.418, 2.433, 25.751], [6.463, 7.681, 25.392], [3.8, 2.425, 24.28], [7.271, 5.884, 21.063], [6.295, 9.453, 9.627], [6.38, 1.37, 11.49], [10.513, 7.82, 14.24], [9.797, 1.741, 17.444], [9.024, 9.058, 17.662], [0.457, 4.19, 21.542], [3.316, 6.724, 16.968], [1.229, 9.601, 18.0], [10.701, 3.66, 19.288], [0.795, 9.23, 16.058], [5.652, 2.934, 17.803], [1.024, 1.338, 14.706], [7.196, 1.955, 14.722], [6.894, 0.434, 13.151], [8.148, 8.259, 15.08], [5.392, 5.634, 19.777], [2.366, 4.476, 20.355], [6.242, 0.663, 20.997], [2.753, 3.989, 12.63], [3.396, 0.564, 19.762], [10.171, 5.814, 15.277], [2.054, 2.958, 15.935], [2.591, 3.954, 17.767], [5.624, 5.352, 16.843], [2.824, 9.408, 15.974], [5.099, 0.989, 17.388], [1.778, 5.885, 18.629], [9.665, 10.205, 13.866], [3.574, 7.43, 15.031], [2.682, 9.613, 12.041], [2.378, 7.599, 10.627], [0.486, 8.05, 11.359], [2.604, 1.902, 11.106], [4.795, 3.228, 15.733], [6.934, 9.129, 16.522]]}, "run_times": ["melt and quench of 2 cells with the learned potential PET-MAD, 64 runs (180 atoms): 2,282 to 5,614 s each on 4 vCPUs (AMD EPYC, Intel Xeon).", "r²SCAN relaxation, 125 runs (180 atoms): 620 to 2,383 s each on 16 vCPUs (AMD EPYC, Intel Xeon).", "HSE06 single point, 4 runs (180 atoms): 995 to 1,113 s each on 16 vCPUs (AMD EPYC)."]}